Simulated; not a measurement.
{"material": "amorphous Si₀.₉Al₀.₁O₁.₄₂N₀.₃₅ on GaN", "family": "amorphous insulators on GaN and silicon carbide", "design": {"channel": "GaN", "host": "Si", "guest": "Al", "share": 0.1, "nitrogen": 0.2}, "what": "one cell of amorphous Si₀.₉Al₀.₁O₁.₄₂N₀.₃₅", "formula": "Al4N16O60Si39", "method": "Quenched from the melt with the learned potential PET-MAD, which also gave the vibrations, and relaxed with its cell in r²SCAN (our DFT code). The gap with vibrations is from one snapshot, so its difference from the gap at rest is noisy. A gap is at Γ. It passes over one filled level for every 20 anions, and up to as many empty ones that are spread over fewer than ten atoms. The optical permittivity is from r²SCAN in VASP.", "check_against_measurements": {"summary": "Barriers for holes were compared with 18 photoemission values from three groups, mostly of simple oxides on GaN. A change of insulator within one group's values was 0.63 eV off, against 1.03 eV for predicting no change, but among the metal oxides alone it was hardly better than predicting no change. Barriers for electrons failed the same check (1.6 eV off, no better than no change), and oxynitrides, the interface's own dipole and the other properties are unchecked.", "properties": {"barrier for holes": {"bar": "missed, with an error in a change of 0.63 eV, where 0.5 was allowed and predicting no change gives 1.03", "least_change_taken_as_resolved": "0.65 eV"}}, "failed": {"barrier for electrons": "an error in a change of 1.63 eV, against a bar of 0.50 and 1.60 for predicting no change"}}, "known_limit": "Against 12 measured cases on GaN and SiC, ten of this method's conduction edges were within about 0.8 eV, as often high as low. MgO's was about 3 eV too low, and that of an oxide of Al and Ti 1.5 eV too high. So a change in the barrier for electrons between insulators was no better than predicting none.", "caveats": ["By our own rule, a cell is partly crystallised if its cations' strongest Bragg peak is over half a perfect crystal's. Glassy ones have 0.15 to 0.4 of it, and some lie between.", "The hybrid's gaps of these glasses can miss those of real films by about 2 eV either way. Silica's is 9.9 eV against a measured 8.9 (Afanas'ev and Stesmans, 2000), and MgO's barriers on GaN are 2.3 eV for holes and 0.1 for electrons, against a measured 1.2 and 2.8 (Supardan and colleagues, 2019)."], "quench_ps": 13.8, "partly_crystallised": false, "density_g_cm3": 2.441, "optical_permittivity_zz": 2.501, "gap_ev": {"r2scan": 3.989, "hse06": 4.901, "dielectric_dependent_pbe0": 6.995, "dielectric_dependent_pbe0_with_vibrations": 6.667}, "cations": {"Al": {"anions_around": 4.0, "median_bond_angstrom": 1.755}, "Si": {"anions_around": 4.0, "median_bond_angstrom": 1.638}}, "largest_force_left_ev_angstrom": 0.028, "structure_from_learned_potential": {"lattice_angstrom": [[11.812, 0.0, 0.0], [0.0, 11.812, 0.0], [0.0, 0.0, 11.812]], "sites_fractional": [["O", 0.6379, 0.3467, 0.7457], ["Si", 0.2895, 0.0625, 0.3796], ["O", 0.72, 0.6181, 0.5706], ["O", 0.7639, 0.5436, 0.8598], ["Si", 0.7789, 0.5053, 0.9879], ["O", 0.1753, 0.6367, 0.3168], ["Si", 0.7702, 0.3379, 0.7169], ["O", 0.8954, 0.5642, 0.0402], ["O", 0.2321, 0.0921, 0.2576], ["Al", 0.0549, 0.7256, 0.5827], ["O", 0.8384, 0.0181, 0.6686], ["O", 0.1932, 0.339, 0.3397], ["N", 0.2979, 0.6223, 0.5505], ["O", 0.5935, 0.8605, 0.3375], ["O", 0.4275, 0.011, 0.3243], ["O", 0.4085, 0.3277, 0.729], ["N", 0.8647, 0.3366, 0.2393], ["O", 0.0954, 0.2435, 0.8834], ["Si", 0.4639, 0.878, 0.3833], ["Si", 0.9819, 0.9665, 0.6871], ["O", 0.2001, 0.0551, 0.8166], ["O", 0.5489, 0.2307, 0.5816], ["O", 0.8056, 0.9507, 0.2998], ["O", 0.452, 0.8342, 0.122], ["O", 0.1283, 0.669, 0.6933], ["Si", 0.8057, 0.735, 0.6013], ["Si", 0.4445, 0.3187, 0.2134], ["O", 0.1883, 0.4765, 0.1569], ["Si", 0.1965, 0.3502, 0.2018], ["Al", 0.6624, 0.0391, 0.0265], ["O", 0.6741, 0.5397, 0.0676], ["Si", 0.4423, 0.7085, 0.7937], ["O", 0.2235, 0.4653, 0.706], ["Al", 0.6701, 0.203, 0.5061], ["Si", 0.5981, 0.5205, 0.1792], ["O", 0.9195, 0.7938, 0.0233], ["N", 0.184, 0.1079, 0.0355], ["Si", 0.4183, 0.7224, 0.2012], ["O", 0.956, 0.1155, 0.2564], ["Si", 0.9233, 0.0098, 0.3377], ["O", 0.9642, 0.895, 0.8035], ["N", 0.3746, 0.7742, 0.3361], ["O", 0.4171, 0.3576, 0.3424], ["Si", 0.0113, 0.83, 0.9111], ["O", 0.7848, 0.8511, 0.5295], ["Si", 0.2817, 0.1372, 0.1379], ["O", 0.7997, 0.3719, 0.9916], ["Si", 0.8757, 0.1552, 0.7057], ["N", 0.5183, 0.5108, 0.5556], ["Si", 0.8185, 0.242, 0.9588], ["Si", 0.2725, 0.6775, 0.4105], ["O", 0.5197, 0.2057, 0.2326], ["O", 0.3325, 0.627, 0.7877], ["O", 0.7929, 0.2302, 0.6159], ["N", 0.5663, 0.6465, 0.7548], ["Si", 0.5479, 0.021, 0.8071], ["Si", 0.3092, 0.3113, 0.4104], ["O", 0.0415, 0.6956, 0.9044], ["O", 0.3085, 0.6643, 0.1403], ["O", 0.4553, 0.7584, 0.9203], ["O", 0.7089, 0.7475, 0.9509], ["O", 0.8387, 0.4671, 0.4321], ["Si", 0.1325, 0.1674, 0.772], ["Si", 0.5779, 0.6227, 0.6123], ["O", 0.4066, 0.8119, 0.7072], ["N", 0.2221, 0.9836, 0.4649], ["O", 0.7049, 0.2911, 0.4], ["Si", 0.1132, 0.9014, 0.4623], ["O", 0.3999, 0.0717, 0.115], ["O", 0.106, 0.9086, 0.9649], ["Si", 0.1912, 0.6109, 0.1858], ["Si", 0.4989, 0.0723, 0.2118], ["Si", 0.6866, 0.9071, 0.2462], ["N", 0.0133, 0.11, 0.7089], ["N", 0.6199, 0.0125, 0.1753], ["O", 0.088, 0.2792, 0.1412], ["O", 0.6786, 0.0563, 0.4964], ["O", 0.7825, 0.9567, 0.0034], ["O", 0.5253, 0.6353, 0.2031], ["Si", 0.2449, 0.6029, 0.6848], ["Si", 0.7867, 0.9873, 0.5323], ["O", 0.2055, 0.2448, 0.6859], ["Si", 0.3956, 0.5282, 0.4983], ["Si", 0.8382, 0.533, 0.5489], ["O", 0.026, 0.9205, 0.3529], ["N", 0.3141, 0.2796, 0.154], ["O", 0.7301, 0.8058, 0.1621], ["Si", 0.9861, 0.6605, 0.027], ["O", 0.7063, 0.172, 0.9851], ["N", 0.9191, 0.6531, 0.5609], ["N", 0.8414, 0.2471, 0.8114], ["O", 0.4501, 0.9192, 0.5115], ["N", 0.542, 0.978, 0.9426], ["O", 0.326, 0.181, 0.439], ["O", 0.0815, 0.6623, 0.1207], ["N", 0.0328, 0.8851, 0.587], ["Si", 0.5055, 0.8619, 0.6239], ["Si", 0.7752, 0.8262, 0.0339], ["Al", 0.7016, 0.6741, 0.8251], ["Si", 0.2886, 0.3533, 0.6699], ["N", 0.933, 0.1945, 0.0403], ["O", 0.3213, 0.9285, 0.9593], ["O", 0.155, 0.7647, 0.4681], ["O", 0.3154, 0.383, 0.5303], ["N", 0.586, 0.9496, 0.6985], ["O", 0.8931, 0.0487, 0.4674], ["O", 0.6795, 0.4787, 0.2805], ["Si", 0.7735, 0.3885, 0.3331], ["Si", 0.5298, 0.2654, 0.7097], ["O", 0.8318, 0.4432, 0.6557], ["O", 0.3613, 0.5619, 0.3704], ["Si", 0.0748, 0.2035, 0.0144], ["Si", 0.9319, 0.233, 0.1864], ["Si", 0.4466, 0.8761, 0.9889], ["Si", 0.208, 0.9978, 0.9427], ["O", 0.5303, 0.1565, 0.7966], ["O", 0.5624, 0.7512, 0.56], ["O", 0.7875, 0.7535, 0.7322], ["O", 0.5077, 0.4185, 0.1487]]}, "structure_after_r2scan": {"lattice_angstrom": [[11.524, -0.058, 0.241], [-0.058, 11.901, 0.255], [0.241, 0.255, 11.853]], "sites_fractional": [["O", 0.6367, 0.3414, 0.7433], ["Si", 0.2907, 0.0689, 0.38], ["O", 0.7176, 0.6174, 0.5753], ["O", 0.7711, 0.5558, 0.8578], ["Si", 0.7919, 0.5061, 0.9811], ["O", 0.1709, 0.6277, 0.3322], ["Si", 0.7723, 0.3305, 0.7112], ["O", 0.9214, 0.5493, 0.0202], ["O", 0.2337, 0.0999, 0.2591], ["Al", 0.0554, 0.7234, 0.5856], ["O", 0.8351, 0.0126, 0.6688], ["O", 0.1921, 0.3367, 0.3391], ["N", 0.292, 0.6175, 0.5549], ["O", 0.595, 0.863, 0.3397], ["O", 0.428, 0.0133, 0.3231], ["O", 0.4021, 0.3211, 0.7316], ["N", 0.8715, 0.3486, 0.2368], ["O", 0.0955, 0.2399, 0.8766], ["Si", 0.4606, 0.8785, 0.3833], ["Si", 0.9803, 0.9588, 0.6883], ["O", 0.2074, 0.0568, 0.8201], ["O", 0.5456, 0.2318, 0.581], ["O", 0.8122, 0.9506, 0.2927], ["O", 0.4554, 0.8329, 0.1223], ["O", 0.1166, 0.6594, 0.6998], ["Si", 0.8056, 0.7347, 0.597], ["Si", 0.4512, 0.3231, 0.2063], ["O", 0.1857, 0.481, 0.1628], ["Si", 0.1975, 0.3526, 0.2009], ["Al", 0.6632, 0.034, 0.0183], ["O", 0.6981, 0.5491, 0.0733], ["Si", 0.43, 0.703, 0.8004], ["O", 0.2168, 0.4564, 0.7079], ["Al", 0.6702, 0.2007, 0.5059], ["Si", 0.606, 0.5251, 0.1776], ["O", 0.9143, 0.7804, 0.019], ["N", 0.1892, 0.1174, 0.0365], ["Si", 0.4194, 0.722, 0.2052], ["O", 0.9591, 0.1238, 0.2557], ["Si", 0.9277, 0.0118, 0.3342], ["O", 0.9679, 0.8859, 0.8066], ["N", 0.3734, 0.7751, 0.3371], ["O", 0.4194, 0.3649, 0.3322], ["Si", 0.0175, 0.8354, 0.9201], ["O", 0.7805, 0.8508, 0.5243], ["Si", 0.2862, 0.1453, 0.1366], ["O", 0.7931, 0.372, 0.9787], ["Si", 0.8751, 0.148, 0.7046], ["N", 0.5138, 0.5084, 0.5687], ["Si", 0.8179, 0.243, 0.9547], ["Si", 0.2719, 0.6765, 0.416], ["O", 0.5241, 0.209, 0.2293], ["O", 0.3212, 0.6163, 0.7942], ["O", 0.7936, 0.2244, 0.6143], ["N", 0.5596, 0.6456, 0.7618], ["Si", 0.5446, 0.0139, 0.8022], ["Si", 0.3113, 0.3145, 0.4073], ["O", 0.0761, 0.7117, 0.9228], ["O", 0.3045, 0.6685, 0.1506], ["O", 0.4383, 0.7545, 0.9239], ["O", 0.697, 0.7523, 0.9497], ["O", 0.838, 0.4738, 0.429], ["Si", 0.1322, 0.1612, 0.7697], ["Si", 0.5722, 0.6203, 0.6204], ["O", 0.3927, 0.8048, 0.7107], ["N", 0.2196, 0.9906, 0.4704], ["O", 0.7087, 0.2935, 0.4013], ["Si", 0.1135, 0.9029, 0.4622], ["O", 0.4064, 0.0801, 0.1118], ["O", 0.0899, 0.9304, 0.9767], ["Si", 0.185, 0.6107, 0.2001], ["Si", 0.5037, 0.0773, 0.2082], ["Si", 0.6907, 0.9089, 0.2434], ["N", 0.0137, 0.1002, 0.7104], ["N", 0.6247, 0.0139, 0.1708], ["O", 0.09, 0.2839, 0.1373], ["O", 0.6765, 0.0563, 0.4976], ["O", 0.7867, 0.9527, 0.9945], ["O", 0.5279, 0.6356, 0.1995], ["Si", 0.2365, 0.5949, 0.6908], ["Si", 0.7844, 0.9851, 0.5333], ["O", 0.2014, 0.2397, 0.6748], ["Si", 0.395, 0.5277, 0.5038], ["Si", 0.8376, 0.5348, 0.5453], ["O", 0.0324, 0.9234, 0.3501], ["N", 0.319, 0.2871, 0.1486], ["O", 0.7287, 0.8068, 0.1619], ["Si", 0.9983, 0.6576, 0.031], ["O", 0.7033, 0.1697, 0.9803], ["N", 0.9198, 0.6538, 0.5535], ["N", 0.8446, 0.2422, 0.8062], ["O", 0.4425, 0.9146, 0.5108], ["N", 0.543, 0.97, 0.9383], ["O", 0.3324, 0.1847, 0.4348], ["O", 0.0704, 0.6624, 0.1416], ["N", 0.027, 0.8797, 0.5868], ["Si", 0.4954, 0.8563, 0.6238], ["Si", 0.77, 0.8228, 0.03], ["Al", 0.6974, 0.6796, 0.8262], ["Si", 0.2855, 0.3496, 0.6672], ["N", 0.9317, 0.204, 0.0411], ["O", 0.315, 0.9275, 0.9716], ["O", 0.1596, 0.768, 0.4698], ["O", 0.3164, 0.383, 0.5269], ["N", 0.5765, 0.9426, 0.6946], ["O", 0.8945, 0.0465, 0.4635], ["O", 0.6776, 0.4822, 0.2844], ["Si", 0.7765, 0.3951, 0.3328], ["Si", 0.5267, 0.2621, 0.7088], ["O", 0.8346, 0.439, 0.6501], ["O", 0.3678, 0.5657, 0.3761], ["Si", 0.0769, 0.2085, 0.012], ["Si", 0.9341, 0.2422, 0.1851], ["Si", 0.4427, 0.8705, 0.9894], ["Si", 0.2075, 0.0055, 0.9506], ["O", 0.5291, 0.1486, 0.7927], ["O", 0.5544, 0.7471, 0.5627], ["O", 0.7863, 0.7574, 0.7263], ["O", 0.521, 0.4228, 0.1388]]}, "run_times": ["r²SCAN and HSE06 on the channel's crystal in our DFT code (4 atoms): 11 s on 16 vCPUs (Intel Xeon).", "melt, quench and vibrations of the glass with PET-MAD, 6 runs (119 atoms): 1,418 to 2,712 s each on 4 vCPUs (AMD EPYC, Intel Xeon).", "r²SCAN relaxation of the glass in our DFT code, 6 runs (119 atoms): 96 to 355 s each on 16 vCPUs (AMD EPYC, Intel Xeon).", "levels of the glass in our DFT code, once with HSE06 and twice with dielectric-dependent PBE0, 6 runs (119 atoms): 161 to 348 s each on 16 vCPUs (AMD EPYC, Intel Xeon).", "melt and quench of the insulator on the channel with PET-MAD, 10 runs (312 atoms): 857 to 2,342 s each on 16 vCPUs (AMD EPYC, Intel Xeon).", "r²SCAN relaxation of the stack in our DFT code, 10 runs (402 atoms): 394 to 1,782 s each on 16 vCPUs (AMD EPYC, Intel Xeon)."]}